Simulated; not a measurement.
{"formula": "NaCl", "space_group": "Fm-3m", "property": "the elastic constants, and the bulk, shear and Young's moduli", "method": {"name": "small strains, starting from the crystal as relaxed in BEEF-vdW", "program": "VASP 6.6.1", "run_in": "BEEF-vdW", "as_run": ["VASP strained the relaxed crystal, in BEEF-vdW."], "in_general": "The cell is strained slightly along each independent direction, its atoms are relaxed, and the elastic constants are read from the stresses, in the ground state's own method and magnetic order. The moduli are Hill's means for a dense polycrystal at 0 K. They say how a perfect crystal gives at first, and nothing of when it yields or breaks. Our DFT code, VASP or ABINIT gives the forces and stresses, and our own scripts fit the constants to them. Outside our DFT code they also relax the atoms, and they correct VASP's stress for its cutoff."}, "notes": ["VASP strained the relaxed crystal, in BEEF-vdW."], "structure": {"cell": {"a": 5.709}, "sites": [["Na", "4a", 0, 0, 0], ["Cl", "4b", 0.5, 0.5, 0.5]], "relaxed_in": "BEEF-vdW", "starting_structure": "a measured one from the Crystallography Open Database"}, "values": {"bulk_modulus_in_GPa": 24, "shear_modulus_in_GPa": 15, "Young's_modulus_in_GPa": 38}, "notes_on_the_results": {"notes": ["Elastic constants in GPa (atoms relaxed under strains of about 1%): C₁₁ = 49.4, C₁₂ = 11.1, C₄₄ = 13.2.", "A polycrystal, by Hill's mean: bulk modulus 23.9 GPa, shear modulus 15.3 GPa, Young's modulus 37.9 GPa, Poisson's ratio 0.24."]}, "run_times": {"this_calculation": ["The learned potential PET-OMat, finite-difference Hessian to precondition DFT's relaxation, 2 runs (2 atoms): 2 s each on 4 vCPUs (AMD EPYC).", "VASP, BEEF-vdW relaxation in a fixed cell for the elastic constants, 2 runs (2 atoms, 7×7×7 k-mesh, 1 step): 11 to 17 s each on 16 vCPUs (AMD EPYC).", "Together these used 7.7 vCPU-minutes."]}}